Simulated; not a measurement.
{"formula": "CaCuMgF6", "space_group": "C2/c", "property": "electric field gradients and quadrupole couplings", "method": {"name": "r²SCAN+U (U = 3 eV on Cu)", "program": "dft", "known_error": "In our tests on 74 crystals, none a known magnet or with a U, 83 quadrupole couplings lay typically 10% from the measured ones, but small ones can be far off, and in four salts with nearly degenerate d orbitals Fe's Mössbauer splittings were mostly 1.6 to 3 times too large."}, "notes": ["The gradients are for atoms at rest. Vzz is the tensor's principal value of largest size. A coupling is the size of eQVzz/h, for the isotope's tabulated quadrupole moment Q (Stone, IAEA, INDC(NDS)-0833, 2021). A site's number counts its element's sites in the structure's order.", "The gradients are those of the magnetic state, whose order, uneven filling of the orbitals or slight distortion can give a site a gradient or an asymmetry that the structure's symmetry forbids. Where it makes a site's atoms differ, the largest is given. An NQR line leaves out the hyperfine field of that order, which would split it.", "The remaining notes are on the crystal's structure and ground state.", "In our tests on five chlorides and bromides, the gap in r²SCAN with a U was up to 1.5 eV too narrow. We have tested no fluoride, whose gap may be several eV too narrow.", "r²SCAN+U can choose the wrong magnetic order, or give one to a crystal that really has none.", "With a U, an order of the d orbitals can distort a crystal far more than it really does."], "caution": "The crystal's structure or ground state is in some doubt; see the notes after the results.", "structure": {"cell": {"a": 5.108, "b": 9.158, "c": 9.752, "beta": 91.2}, "sites": [["Ca", "4a", 0, 0, 0], ["Cu", "4e", 0, 0.3341, 0.25], ["Mg", "4e", 0, 0.6648, 0.25], ["F", "8f", 0.1496, 0.4918, 0.6379], ["F", "8f", 0.1825, 0.1758, 0.134], ["F", "8f", 0.1824, 0.1759, 0.6442]], "relaxed_in": "r²SCAN+U (U = 3 eV on Cu)", "starting_structure": "a calculated one from the Alexandria database"}, "values": {"sites": {"Ca": {"Vzz_1e21_V_per_m2": 1.69, "asymmetry": 0.63, "isotope": "43Ca", "quadrupole_coupling_size_MHz": 1.67, "highest_NQR_line_MHz": 0.343}, "Cu": {"Vzz_1e21_V_per_m2": 30.3, "asymmetry": 0.06, "Vzz_axis": "towards a neighbouring F", "isotope": "63Cu", "quadrupole_coupling_size_MHz": 161, "highest_NQR_line_MHz": 80.7}, "Mg": {"Vzz_1e21_V_per_m2": -0.62, "asymmetry": 0.59, "isotope": "25Mg", "quadrupole_coupling_size_MHz": 3.01, "highest_NQR_line_MHz": 0.851}, "F1": {"Vzz_1e21_V_per_m2": -4.58, "asymmetry": 0.6}, "F2": {"Vzz_1e21_V_per_m2": -4.47, "asymmetry": 0.69}, "F3": {"Vzz_1e21_V_per_m2": 7.35, "asymmetry": 0.77}}}, "ground_state": {"method": "r²SCAN+U", "program": "dft", "energy_above_hull_meV_per_atom": 46, "magnetic_order": "ferromagnetic", "kind_of_order_is_decided_in_this_method": false}, "notes_on_the_results": {"notes": ["By Löwdin's projections, Cu's d orbitals hold 9.14 electrons, and dxy + dx²−y² − (dxz + dyz)/2 − dz² is +0.82, with z along the axis of Vzz. These counts move charge from anions to cations, so they compare only between sites with like neighbours, and to about 0.03 electron. A positive imbalance makes Vzz more positive, but uneven p orbitals, which aren't counted, often outweigh it.", "The remaining notes are on the crystal's structure and ground state.", "The crystal's relaxation began in space group P-31c with 18 atoms in the primitive cell, and didn't keep that symmetry.", "The magnetic order is undecided, since the lowest states are too close to rank with confidence.", "The gap depends on the order: in r²SCAN+U and on the same k-points, another state, with opposed spins and no net moment, has a gap that is 0.05 eV wider.", "The electrons with a U may settle in several states, and this is the lowest that a search found in this cell."]}, "run_times": {"this_property": ["r²SCAN+U single point with electric field gradients (18 atoms, 160 k-points, spin-polarised): 32 s on 16 vCPUs (AMD EPYC).", "r²SCAN+U single point (18 atoms, 160 k-points, spin-polarised): 35 s on 16 vCPUs (AMD EPYC).", "Together these used 18 vCPU-minutes."]}}